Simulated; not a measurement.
{"formula": "Ca4PdSn8", "space_group": "Pmm2", "property": "relaxed structure and formation energy", "method": {"name": "r²SCAN", "program": "dft", "known_error": "On alloys and other crystals with few anions or none in our tests, it missed measured formation enthalpies by 0.05 eV per atom and volumes by 1.5% on average. Its competing phases and elements may have used any of our builds. Put on one zero, their energies agreed within 0.13 meV per atom in nine of ten, but about one magnetic run in fifty ended in another state."}, "notes": ["The values with spin–orbit coupling rest on a further run, with no atom moved. All the others leave it out.", "The hull is built from a list of measured and predicted phases of these elements, in the same method. Most of those were relaxed by a learned potential and then loosely by DFT, which in a few left the potential's cell as it was.", "In our tests the cohesive energies of 22 transition metals missed by 0.4 eV per atom on average, and a compound carries its elements' errors in proportion.", "The states at the Fermi level are averaged over about 0.1 eV.", "A label such as Ca1 counts that element's sites, in the structure's order.", "The formation energy is relative to fcc Ca, fcc Pd (ferromagnetic in r²SCAN, unlike the real metal; the moments lower that metal by about 10 meV per Pd atom) and grey Sn.", "Our list of phases has no other structure of this formula, so none was compared.", "r²SCAN puts grey tin, the reference for Sn, about 0.1 eV per atom too far below white tin, the metal (against the real difference in Mehl et al., arXiv:2010.07168). So a metal's formation energy can be about 0.1 eV too high for each Sn atom, as our fit to measured intermetallics also finds, with a wide scatter. That changes its energy above the hull only where elemental Sn is a competing phase."], "values": {"formation_energy_eV_per_atom": -0.487, "energy_above_hull_meV_per_atom": 103, "cohesive_energy_eV_per_atom": 3.45, "band_gap_eV": 0.0, "states_at_fermi_level_per_eV_per_atom": 0.5, "unenhanced_sommerfeld_coefficient_mJ_per_K2_per_mol_of_atoms": 1.18, "density_g_per_cm3": 5.78, "volume_Å3_per_atom": 26.89, "magnetic_order": "none", "formation_energy_with_spin_orbit_eV_per_atom": -0.487, "band_gap_with_spin_orbit_eV": 0.0, "states_at_fermi_level_with_spin_orbit_per_eV_per_atom": 0.5, "dimensions_of_bonding": 3, "is_polar": true, "nearest_neighbours_Å": {"Pd–Sn": 2.6, "Sn–Sn": 2.95, "Ca–Sn": 3.24}, "neighbours": {"Ca1": "10 Sn at 3.24 to 3.50 Å, 1 Pd at 3.73 Å and 2 Ca at 3.84 Å", "Ca2": "10 Sn at 3.26 to 3.40 Å", "Ca3": "10 Sn at 3.27 to 3.44 Å and 2 Ca at 3.84 Å", "Ca4": "10 Sn at 3.45 to 3.88 Å and 4 Pd at 3.52 Å", "Pd": "5 Sn (1 at 2.60, 2 at 2.64 and 2 at 2.71 Å) and 4 Ca at 3.52 Å", "Sn1": "8 Sn (4 at 3.23, 2 at 3.68 and 2 at 3.79 Å) and 4 Ca (2 at 3.37 and 2 at 3.40 Å)", "Sn2": "1 Pd at 2.60 Å, 2 Sn at 2.95 Å and 6 Ca (2 at 3.29 and 4 at 3.45 Å)", "Sn3": "2 Sn at 3.04 Å and 6 Ca (4 at 3.27 and 2 at 3.50 Å)", "Sn4": "2 Pd at 2.71 Å (118° apart), 6 Sn (4 at 3.23 and 2 at 3.67 Å) and 4 Ca (2 at 3.29 and 2 at 3.59 Å)", "Sn5": "6 Sn (2 at 2.95, 2 at 3.68 and 2 at 3.76 Å) and 6 Ca (4 at 3.26 and 2 at 3.88 Å)", "Sn6": "2 Pd at 2.64 Å (116° apart), 4 Sn at 3.23 Å and 4 Ca (2 at 3.24 and 2 at 3.63 Å)", "Sn7": "6 Sn (2 at 3.04, 2 at 3.67 and 2 at 3.72 Å) and 6 Ca (4 at 3.28 and 2 at 3.44 Å)", "Sn8": "4 Sn at 3.23 Å and 4 Ca at 3.38 Å"}, "lowest_mixture_of_other_formulas": [{"formula": "CaSn2", "space_group": "R-3m", "share_of_atoms": 0.692, "formation_energy_eV_per_atom": -0.548, "structure_is_by_analogy": true}, {"formula": "CaPdSn2", "space_group": "Cmcm", "share_of_atoms": 0.308, "formation_energy_eV_per_atom": -0.685, "structure_is_from": "the Materials Project"}], "energy_above_that_mixture_meV_per_atom": 103}, "structure": {"cell": {"a": 4.493, "b": 4.64, "c": 16.766}, "sites": [["Ca", "1a", 0, 0, 0], ["Ca", "1b", 0, 0.5, 0.483], ["Ca", "1c", 0.5, 0, 0.1855], ["Ca", "1d", 0.5, 0.5, 0.6939], ["Pd", "1a", 0, 0, 0.7774], ["Sn", "1a", 0, 0, 0.335], ["Sn", "1a", 0, 0, 0.6223], ["Sn", "1b", 0, 0.5, 0.1564], ["Sn", "1b", 0, 0.5, 0.8611], ["Sn", "1c", 0.5, 0, 0.5087], ["Sn", "1c", 0.5, 0, 0.8604], ["Sn", "1d", 0.5, 0.5, 0.034], ["Sn", "1d", 0.5, 0.5, 0.3323]], "relaxed_in": "r²SCAN", "before_relaxation": {"source": "a calculated one from the Alexandria database", "space_group": "Pmm2", "cell": {"a": 4.57, "b": 4.702, "c": 16.406}, "sites": [["Ca", "1a", 0, 0, 0], ["Ca", "1b", 0, 0.5, 0.4764], ["Ca", "1c", 0.5, 0, 0.1765], ["Ca", "1d", 0.5, 0.5, 0.6889], ["Pd", "1a", 0, 0, 0.7776], ["Sn", "1a", 0, 0, 0.3263], ["Sn", "1a", 0, 0, 0.6178], ["Sn", "1b", 0, 0.5, 0.1592], ["Sn", "1b", 0, 0.5, 0.8613], ["Sn", "1c", 0.5, 0, 0.501], ["Sn", "1c", 0.5, 0, 0.8606], ["Sn", "1d", 0.5, 0.5, 0.0232], ["Sn", "1d", 0.5, 0.5, 0.3225]]}}, "notes_on_the_results": {"notes": ["DFT reaches this structure both by itself and after a learned potential has taken the relaxation's first steps. No distortion of lower symmetry was looked for, except any that an order of spins or orbitals brings, so the crystal may be unstable against one.", "No lower state came from starting with parallel or opposed spins."]}, "run_times": {"relaxation_and_ground_state": ["The learned potential PET-MAD, first guess at the structure, which DFT may not use (13 atoms): 12 s on 4 vCPUs (AMD EPYC).", "r²SCAN single point, 8 runs (13 atoms): from 37 s (32 k-points, spin-polarised) to 2.2 min (98 k-points, spin-polarised, light settings) on 4 vCPUs (Intel Xeon), summing to 10 min.", "r²SCAN single point, 5 runs: from 31 s (13 atoms, 256 k-points) to 99 s (26 atoms, 56 k-points, spin-polarised, light settings) on 16 vCPUs (Intel Xeon), summing to 5.7 min.", "r²SCAN relaxation, 3 runs (13 atoms): from 19 s (50 k-points, 6 steps) to 78 s (256 k-points, 7 steps) on 16 vCPUs (Intel Xeon), summing to 2.2 min.", "r²SCAN single point with band energies (13 atoms, 140 k-points, bands at 150 k-points): 40 s on 16 vCPUs (Intel Xeon).", "r²SCAN single point with density of states (13 atoms, 50 k-points, 400-point k-mesh for the density of states): 28 s on 16 vCPUs (Intel Xeon).", "r²SCAN+SOC single point with density of states (13 atoms, 50 k-points, 400-point k-mesh for the density of states): 3.5 min on 16 vCPUs (Intel Xeon).", "Together these used 4.0 vCPU-hours."]}}